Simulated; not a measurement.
{"series": "O at the asymmetric 35.4° boundary (1 -4 1)/(-11 -4 5) (Σ27) of Cu (fcc)", "what_changes": "the coverage", "about": "These values are gathered from the members' own records, and the series may have further members that aren't given here. A pair of members is compared in the methods that have both. The methods disagree on it if two put it in opposite orders, each by more than any stated margin, and it's otherwise too close to tell if one is within that margin. Signs are counted likewise. A percentage is null where the mean size is within the margin. Agreement between methods doesn't show that they're right.", "quantities": [{"quantity": "the added specific resistance at 300 K, in fΩ m²", "methods_and_checks": ["Plane-wave DFT, of one flat boundary in a small repeat, which r²SCAN relaxed from learned potentials' proposals. Clean, it has about 0.17 fΩ m² in r²SCAN. A resistance is from the Landauer transmission, and leaves out the perfect crystals' ballistic one. We found no usable measurement of what a known amount of an impurity adds to a boundary's resistance. On elemental metals' clean boundaries this method missed its lab check, as in earlier studies, since real polycrystals resisted up to several times as much. These energies haven't been compared with measurements."], "members": [{"member": "2.46 per nm²", "note": "The host has changed its form, which the added resistance includes. With the guests taken out again, r²SCAN relaxes it to 0.07 eV a repeat below the clean form, where it has 0.167 fΩ m² against the clean form's 0.167. ", "r²SCAN": 0.326, "PBEsol": 0.317, "LAK": 0.332}, {"member": "4.92 per nm²", "note": "The host has changed its form, which the added resistance includes. With the guests taken out again, r²SCAN relaxes it to 0.37 eV a repeat above the clean form, where it has 0.182 fΩ m² against the clean form's 0.167. Fewer than two of the independent searches ended on a form that r²SCAN puts within 0.03 J/m² of this one, so a lower one may well exist. ", "r²SCAN": 0.58, "PBEsol": 0.554, "LAK": 0.593}, {"member": "9.83 per nm²", "note": "The host has changed its form, which the added resistance includes. With the guests taken out again, r²SCAN relaxes it to 0.17 eV a repeat above the clean form, where it has 0.165 fΩ m² against the clean form's 0.167. Fewer than two of the independent searches ended on a form that r²SCAN puts within 0.03 J/m² of this one, so a lower one may well exist. ", "r²SCAN": 1.85, "PBEsol": 1.65, "LAK": 1.96}], "agreement": {"margin": 0.003, "all methods": {"on_each_member's_sign": {"agree": 3, "disagree": 0}, "on_each_pair's_order": {"agree": 3, "disagree": 0}}, "PBEsol against r²SCAN": {"on_each_member's_sign": {"agree": 3, "disagree": 0}, "on_each_pair's_order": {"agree": 3, "disagree": 0}, "mean_difference": -0.0783, "mean_absolute_difference_as_percent_of_the_mean_size": 8.5, "mean_absolute_difference_in_changes_between_members_as_percent_of_their_mean_size": 12.5}, "LAK against r²SCAN": {"on_each_member's_sign": {"agree": 3, "disagree": 0}, "on_each_pair's_order": {"agree": 3, "disagree": 0}, "mean_difference": 0.043, "mean_absolute_difference_as_percent_of_the_mean_size": 4.7, "mean_absolute_difference_in_changes_between_members_as_percent_of_their_mean_size": 6.8}}}, {"quantity": "the segregation energy from the bulk, in eV for each guest, which favours the boundary if negative", "methods_and_checks": ["Plane-wave DFT, of one flat boundary in a small repeat, which r²SCAN relaxed from learned potentials' proposals. Clean, it has about 0.17 fΩ m² in r²SCAN. A resistance is from the Landauer transmission, and leaves out the perfect crystals' ballistic one. We found no usable measurement of what a known amount of an impurity adds to a boundary's resistance. On elemental metals' clean boundaries this method missed its lab check, as in earlier studies, since real polycrystals resisted up to several times as much. These energies haven't been compared with measurements."], "members": [{"member": "2.46 per nm²", "note": "The host has changed its form, which the added resistance includes. With the guests taken out again, r²SCAN relaxes it to 0.07 eV a repeat below the clean form, where it has 0.167 fΩ m² against the clean form's 0.167. ", "r²SCAN": -1.36, "PBEsol": -1.36, "RPBE": -1.16}, {"member": "4.92 per nm²", "note": "The host has changed its form, which the added resistance includes. With the guests taken out again, r²SCAN relaxes it to 0.37 eV a repeat above the clean form, where it has 0.182 fΩ m² against the clean form's 0.167. Fewer than two of the independent searches ended on a form that r²SCAN puts within 0.03 J/m² of this one, so a lower one may well exist. ", "r²SCAN": -1.38, "PBEsol": -1.38, "RPBE": -1.16}, {"member": "9.83 per nm²", "note": "The host has changed its form, which the added resistance includes. With the guests taken out again, r²SCAN relaxes it to 0.17 eV a repeat above the clean form, where it has 0.165 fΩ m² against the clean form's 0.167. Fewer than two of the independent searches ended on a form that r²SCAN puts within 0.03 J/m² of this one, so a lower one may well exist. ", "r²SCAN": -1.34, "PBEsol": -1.32, "RPBE": -1.14}], "agreement": {"margin": 0.1, "all methods": {"on_each_member's_sign": {"agree": 3, "disagree": 0}, "on_each_pair's_order": {"agree": 0, "disagree": 0, "too_close_to_tell": 3}}, "PBEsol against r²SCAN": {"on_each_member's_sign": {"agree": 3, "disagree": 0}, "on_each_pair's_order": {"agree": 0, "disagree": 0, "too_close_to_tell": 3}, "mean_difference": 0.00667, "mean_absolute_difference_as_percent_of_the_mean_size": 0.5, "mean_absolute_difference_in_changes_between_members_as_percent_of_their_mean_size": null}, "RPBE against r²SCAN": {"on_each_member's_sign": {"agree": 3, "disagree": 0}, "on_each_pair's_order": {"agree": 0, "disagree": 0, "too_close_to_tell": 3}, "mean_difference": 0.207, "mean_absolute_difference_as_percent_of_the_mean_size": 15.2, "mean_absolute_difference_in_changes_between_members_as_percent_of_their_mean_size": null}}}]}